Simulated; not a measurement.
{"formula": "Bi2ZrF11", "space_group": "Ibam", "property": "band gap", "method": {"name": "HSE06, without phonons or spin–orbit coupling, but for the values that name the coupling", "program": "dft", "known_error": "In our tests HSE06 closed several narrow gaps, of up to 0.3 eV, and an optical one of 0.75 eV. A zero can also be false where the real crystal has a lower symmetry."}, "notes": ["The calculation keeps the crystal's symmetry, so it could miss a gap that needs orbitals or charges to order, or atoms to pair."], "caution": "The crystal's structure or ground state is in some doubt; see the notes after the results.", "structure": {"cell": {"a": 8.164, "b": 10.231, "c": 10.512}, "sites": [["Bi", "8j", 0.1447, 0.316, 0], ["Zr", "4a", 0, 0, 0.25], ["F", "4d", 0.5, 0, 0], ["F", "8j", 0.1299, 0.7153, 0], ["F", "16k", 0.0948, 0.1699, 0.1509], ["F", "16k", 0.1944, 0.0642, 0.363]], "relaxed_in": "r²SCAN", "starting_structure": "a calculated one from the Alexandria database"}, "values": {"band_gap_eV": 0.0, "band_gap_with_spin_orbit_eV": 0.0}, "ground_state": {"method": "r²SCAN", "program": "dft", "energy_above_hull_meV_per_atom": 83, "band_gap_eV": 0.0, "band_gap_with_spin_orbit_eV": 0.0, "magnetic_order": "none"}, "notes_on_the_results": {"notes": ["When HSE06 is made self-consistent with spin–orbit coupling, there is still no gap.", "The remaining notes are on the crystal's structure and ground state.", "The ground state's Fermi level lies about 0.6 eV below a gap of about 4.4 eV, with 2 holes between them for every 28 atoms.", "By the formula's charges, its Bi has a partly filled s shell, so in the real crystal those ions may split into two valences and open a gap. In our tests BaBiO₃, SrBiO₃ and BiO₂ were metals with one Bi site, but had gaps in lower forms with two."]}, "run_times": {"this_property": ["HSE06 single point with band energies (28 atoms, 45 k-points, bands at 9 k-points): 71 s on 16 vCPUs (AMD EPYC).", "r²SCAN+SOC single point with band energies (28 atoms, 4×4×4 k-mesh, with a search for the band edges over many further k-points): 36 s on 16 vCPUs (AMD EPYC).", "HSE06+SOC single point with band energies (28 atoms, 45 k-points, bands at 2 k-points): 7.6 min on 16 vCPUs (AMD EPYC).", "Together these used 2.5 vCPU-hours."]}}